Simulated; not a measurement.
{"formula": "Ni3Ir2", "space_group": "R-3m", "property": "surface energy and work function", "of": {"face": "(1 0 -1 1)", "terminations": ["Ni, with Ni at 0.45 Å and Ir at 0.91 Å beneath it as cut", "Ni, with Ir at 0.46 Å beneath it as cut"]}, "method": {"name": "r²SCAN on a slab", "program": "dft", "known_error": "In our r²SCAN tests on four faces of Fe and Ni, work functions were 0.25 to 1.0 eV too low, and Fe's mean surface energy matched measurement; other magnets' are untested."}, "notes": ["The slab was started in the crystal's magnetic order, and no other was tried at the face.", "The surface stress is rough: in our test on one face of a metal, it went from 0.8 to 1.9 N/m with the mesh and the thickness.", "The moments are sizes, for each element's outermost atoms, however deep those lie. Each is within a sphere whose radius is about 0.4 of its atom's shortest bond, so a change in that bond at the face changes the value by that alone.", "The cut breaks 29.3 Ni–Ni (2.47 to 2.63 Å), 18.3 Ni–Ir (2.59 to 2.60 Å) and 14.6 Ir–Ir (2.63 Å) bonds per nm², for the two new faces together.", "The slab's two sides differ, so its energy and stress are their means, and any pair of numbers is in the order of the terminations.", "The slab is bare and stoichiometric. A learned potential (PET-OMat) chose its cut and starting positions, from which r²SCAN relaxed it, with its middle held. A reconstruction may have been missed, and no other thickness was tried.", "The values leave out spin–orbit coupling.", "The remaining notes are on the crystal's structure and ground state.", "r²SCAN can give a metal moments that are too large, or that the real one lacks, and can choose the wrong order."], "values": {"mean_surface_energy_J_per_m2": 2.61, "work_function_eV": [4.92, 4.88], "mean_tensile_surface_stress_averaged_over_directions_N_per_m": 2.0, "outer_atoms_move_out_from_slab_middle_A": [{"Ni": -0.28}, {"Ni": -0.3}], "moment_within_spheres_of_topmost_atoms_μB": [{"Ni": 0.95, "Ir": 0.42}, {"Ni": 0.95, "Ir": 0.52}], "their_moment_within_spheres_in_the_crystal_μB": [{"Ni": 0.94, "Ir": 0.47}, {"Ni": 0.95, "Ir": 0.47}]}, "structure": {"cell": {"a": 2.631, "c": 31.076}, "sites": [["Ni", "3a", 0, 0, 0], ["Ni", "6c", 0, 0, 0.1979], ["Ir", "6c", 0, 0, 0.4011]], "relaxed_in": "r²SCAN", "starting_structure": "a calculated one from the Alexandria database", "slab": {"atoms": 25, "thickness_A": 11.4, "surface_cell": {"a": 2.63, "b": 10.47, "gamma": 97.2}}}, "ground_state": {"method": "r²SCAN", "program": "dft", "energy_above_hull_meV_per_atom": 58, "magnetic_order": "ferromagnetic"}, "notes_on_the_results": {"notes": ["Another cut of this face gives 2.6 J/m²."]}, "run_times": {"this_property": ["The learned potential PET-OMat, first guess at the structure, which DFT may not use (5 atoms): 7 s on 4 vCPUs (Intel Xeon).", "The learned potential PET-OMat, screening and relaxations of candidate slabs, 3 runs (at most 96 atoms): from 26 s (1 face) to 99 s (14 faces) on 16 vCPUs (AMD EPYC), summing to 2.8 min.", "r²SCAN relaxation in a fixed cell (25 atoms, 56 k-points, spin-polarised, cell with vacuum, 4 steps): 7 s on one H100 GPU.", "r²SCAN relaxation in a fixed cell, 3 runs (spin-polarised, cell with vacuum): from 13 s (10 atoms, 196 k-points, 5 steps) to 4.4 min (50 atoms, 28 k-points, 5 steps) on 16 vCPUs, summing to 8.4 min.", "r²SCAN single point (25 atoms, 105 k-points, spin-polarised, cell with vacuum): 7 s on one H100 GPU.", "r²SCAN single point, 3 runs (spin-polarised): from 76 s (10 atoms, 441 k-points, cell with vacuum) to 6.4 min (5 atoms, 3,255 k-points) on 4 vCPUs (Intel Xeon), summing to 9.4 min.", "r²SCAN single point, 4 runs (spin-polarised): from 75 s (5 atoms, 3,654 k-points) to 5.0 min (25 atoms, 126 k-points, cell with vacuum) on 16 vCPUs, summing to 12 min.", "Together these used 6.7 vCPU-hours and 14 s of an H100.", "These runs were for 4 cuts of its faces together."]}}